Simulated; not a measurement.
{"material": "amorphous SiO₂/largely crystalline HfO₂ with an oxide layer of 50% Eu and 50% Nb", "family": "dipole layers between amorphous silica and largely crystalline hafnia", "design": {"dopant": "Eu", "codopant": "Nb", "share": 50}, "added_cations_1e14_per_cm2": {"Eu": 3.63, "Nb": 3.63}, "method": "Learned potentials made this structure. NEP89 quenched the two films, and PET-MAD relaxed them, and then, with every mass set to 25 u, melted the middle of the stack at 5000 K, held it at 3200 K for 4.5 ps, cooled it to 1400 K in 9 ps and then to 100 K, and relaxed it. r²SCAN in VASP at 420 eV (PAW, Γ point, dipole correction) then relaxed it for up to 12 steps, towards 0.12 eV/Å. Atoms tagged 0 stayed where the potentials put them, and those tagged 2 moved as one body. A threshold shift is the vacuum step of a blank, which is the same stack with a layer of HfO₂, less this stack's. The learned potential is poor for open 4f shells, so it melted Y in place of Eu, and only the DFT relaxation tells the two apart. There Eu is trivalent, with its 4f electrons held in the core, so their levels are left out of the gap. Our DFT code has no PAW file of Eu, Gd or Yb with 4f in the core, so VASP calculated these cells. The undoped ones are our DFT code's.", "check_against_measurements": "This method missed its check: for six elements, differences between mean shifts were 0.32 V off, where 0.25 was allowed and predicting no change gives 0.44. That supports a large change's direction, and not its size. The other quantities are unchecked. No measured shift was compared for Eu. No measured shift was compared for Nb.", "limits": "There is no silicon channel, gate metal or fixed charge, and the layer was put at the interface by hand. The potentials have no explicit long-range electrostatics. PET-MAD's energies favour large dipoles more than r²SCAN's do, so it probably exaggerates differences between layers. The slab's free faces can set its gap. The melt's height is fixed by an assumed volume for each oxide, which the added thickness mostly repeats.", "note": "This is one small glass. Its step scatters from glass to glass by 0.6 to 1.2 V, depending on the layer, so only the mean of many is a prediction. A state's shares are of its weight inside VASP's PAW spheres, and another division would give other shares.", "zero_of_the_shifts": "The blank only adds HfO₂ to HfO₂, which should shift nothing, yet its vacuum step lies 0.26 ± 0.05 V from that of the stack with no layer, for an unknown cause. So the zero of these shifts is unsure by about that much, and those from the blank were mostly more negative than the measured ones. This layer's mean shift is negative from the blank and positive from the stack with no layer, so the calculation doesn't show which way it moves a threshold.", "threshold_shift_of_all_cells_V": {"mean": -0.213, "standard_error": 0.067, "cells": 127, "mean_from_the_stack_with_no_layer": 0.052}, "r2SCAN": {"vacuum_step_hafnia_less_silica_eV": -1.004, "slab_gap_eV": 3.159, "highest_filled_state_shares": {"O": 0.93, "Si": 0.0, "Hf": 0.06, "Eu": 0.01, "Nb": 0.0}, "lowest_empty_state_shares": {"O": 0.16, "Si": 0.0, "Hf": 0.07, "Eu": 0.03, "Nb": 0.75}, "threshold_shift_V": -0.581, "largest_force_left_eV_per_angstrom": 0.102, "dopants": {"Eu": {"effective_coordination_number": 5.51, "oxygen_bond_angstrom": 2.315, "share_of_its_oxygens_on_Si": 0.33, "share_of_its_oxygens_on_Hf": 0.75}, "Nb": {"effective_coordination_number": 5.01, "oxygen_bond_angstrom": 1.955, "share_of_its_oxygens_on_Si": 0.14, "share_of_its_oxygens_on_Hf": 0.81}}, "Si_O_Si_bridges": 43, "oxygens_on_one_Si": 10, "O_O_bonds": 0}, "structure_from_the_learned_potentials": {"cell_angstrom": [10.5, 10.5, 30.0], "elements": "O O Si O O O O Si O O O Si O O O Si O Si Si O O O O O O O Si O Si Si O O O Si O O Si O Si O Si O O O O Si O O Si O Si O O O O Si O O Si O O Si Si O O Si Si O Si Si O O O Hf O Hf O Hf Hf Hf Hf Hf O O O O O Hf O O O O O O O Hf O Hf O Hf O Hf O O Hf O Hf O Hf O O O Hf O O O O Hf O O O O O Hf O Hf Hf O O O Hf O Hf O O O O Hf O Hf O O O O O O O Eu O O Eu O Nb Eu Nb Nb O Eu O O O O O O O O Nb O", "tags": "011101100111100111110100110110010101000001100110000011000111101100001101111222121222221211121211222122211122121111222122121211211211111122222121111111111111111111111111", "positions_angstrom": [[8.967, 6.445, 8.491], [9.496, 0.448, 13.477], [2.916, 4.319, 12.18], [4.896, 6.91, 9.945], [9.405, 0.626, 8.377], [5.853, 7.242, 12.383], [9.371, 4.77, 10.617], [9.169, 3.607, 6.622], [5.308, 5.463, 5.664], [6.139, 3.175, 13.789], [8.431, 7.721, 13.034], [7.435, 6.937, 12.074], [0.892, 8.769, 11.901], [7.286, 8.563, 8.255], [1.901, 3.538, 7.904], [9.698, 1.568, 12.308], [7.25, 0.381, 9.958], [2.093, 4.394, 9.295], [8.856, 0.073, 9.764], [2.76, 9.528, 10.024], [4.008, 9.13, 7.744], [3.721, 4.614, 9.309], [6.119, 5.39, 8.096], [0.86, 5.498, 9.165], [5.357, 9.974, 11.552], [4.119, 0.225, 16.911], [3.455, 10.267, 8.74], [8.578, 2.774, 12.194], [2.392, 9.058, 11.53], [6.698, 5.622, 6.544], [3.082, 10.198, 5.582], [9.704, 0.815, 10.889], [2.336, 0.606, 7.916], [4.572, 10.073, 12.995], [7.866, 4.524, 6.197], [2.172, 5.276, 13.274], [9.377, 0.523, 6.75], [7.292, 7.122, 6.189], [1.704, 3.716, 6.302], [3.676, 7.601, 5.448], [1.979, 0.696, 6.321], [7.462, 5.295, 12.246], [3.31, 7.709, 11.964], [3.804, 6.419, 7.628], [4.608, 0.813, 9.262], [5.107, 2.368, 12.87], [4.968, 0.967, 13.688], [8.884, 2.026, 6.298], [8.414, 7.812, 9.166], [9.402, 3.874, 8.208], [4.685, 5.792, 8.819], [0.396, 0.261, 6.173], [1.991, 3.938, 10.876], [0.598, 2.212, 12.78], [2.661, 4.949, 5.739], [9.754, 5.168, 9.112], [0.123, 4.007, 5.94], [3.611, 2.991, 12.789], [6.135, 3.59, 15.366], [4.212, 5.27, 11.86], [7.677, 7.264, 10.507], [7.172, 8.71, 6.621], [8.753, 4.368, 12.044], [5.666, 2.052, 11.367], [8.358, 9.813, 6.252], [4.127, 9.036, 6.127], [3.829, 6.07, 6.046], [2.122, 2.226, 5.745], [4.586, 6.794, 11.514], [5.738, 0.676, 10.486], [5.762, 9.239, 5.955], [9.341, 9.01, 9.712], [7.617, 4.12, 15.723], [8.499, 5.016, 17.26], [0.834, 10.145, 15.353], [3.776, 9.388, 23.017], [0.275, 5.506, 24.497], [2.023, 1.551, 24.12], [0.626, 1.634, 14.722], [7.272, 4.144, 23.027], [5.677, 5.015, 20.201], [2.025, 6.803, 24.125], [9.014, 5.554, 22.545], [7.276, 7.952, 24.552], [9.012, 0.303, 22.534], [0.274, 7.949, 24.547], [3.612, 9.535, 20.871], [0.274, 4.14, 23.022], [7.147, 9.743, 20.934], [0.294, 9.532, 20.948], [4.964, 7.167, 16.146], [5.527, 8.273, 22.736], [5.51, 2.9, 19.653], [2.023, 5.553, 22.541], [1.269, 4.459, 18.671], [8.988, 6.656, 20.604], [7.272, 2.699, 24.549], [7.274, 9.39, 23.017], [9.021, 3.027, 22.733], [9.216, 3.204, 20.02], [9.023, 8.273, 22.733], [0.273, 9.389, 23.018], [7.269, 0.257, 24.491], [0.007, 1.448, 20.039], [1.922, 0.214, 20.323], [0.299, 4.085, 20.994], [9.02, 1.553, 24.119], [5.522, 3.027, 22.735], [4.5, 1.916, 18.152], [5.526, 5.556, 22.543], [3.748, 4.588, 20.91], [0.487, 6.757, 20.534], [5.202, 9.183, 16.162], [1.938, 1.72, 16.558], [3.776, 0.254, 24.49], [2.026, 3.024, 22.73], [0.274, 2.697, 24.542], [9.138, 10.387, 20.215], [5.521, 0.304, 22.531], [3.775, 7.948, 24.547], [7.982, 1.62, 20.385], [2.024, 8.274, 22.733], [4.292, 6.39, 19.043], [5.526, 6.803, 24.13], [2.987, 1.563, 19.368], [1.909, 3.885, 16.956], [5.522, 1.55, 24.12], [5.571, 0.378, 19.115], [9.024, 5.292, 19.232], [0.266, 0.256, 24.49], [6.106, 1.283, 20.718], [6.134, 8.448, 18.022], [1.786, 5.29, 20.375], [6.79, 6.742, 20.476], [1.598, 9.81, 18.456], [7.418, 4.119, 20.948], [7.271, 5.507, 24.507], [9.023, 6.804, 24.129], [3.771, 2.696, 24.549], [3.774, 4.14, 23.024], [2.021, 0.301, 22.537], [8.518, 7.129, 16.882], [3.774, 5.506, 24.499], [6.325, 5.127, 18.038], [4.832, 8.973, 14.156], [9.566, 2.138, 15.586], [9.768, 4.879, 13.234], [8.006, 1.499, 16.742], [10.328, 5.031, 16.287], [8.773, 8.326, 19.433], [3.204, 7.044, 14.603], [8.718, 3.107, 18.093], [7.958, 8.688, 17.668], [10.148, 8.833, 13.598], [0.518, 5.254, 14.51], [2.143, 10.242, 16.772], [7.172, 9.788, 16.148], [5.423, 8.467, 20.091], [2.986, 8.707, 16.063], [2.984, 10.13, 12.629], [2.704, 5.682, 16.327], [0.895, 7.108, 14.547], [3.8, 3.796, 17.672], [8.805, 10.431, 18.128], [5.031, 4.725, 15.52], [1.417, 3.58, 14.954], [4.613, 5.651, 17.261], [5.906, 2.326, 16.425]]}, "structure_after_r2SCAN": {"cell_angstrom": [10.5, 10.5, 30.0], "elements": "O O Si O O O O Si O O O Si O O O Si O Si Si O O O O O O O Si O Si Si O O O Si O O Si O Si O Si O O O O Si O O Si O Si O O O O Si O O Si O O Si Si O O Si Si O Si Si O O O Hf O Hf O Hf Hf Hf Hf Hf O O O O O Hf O O O O O O O Hf O Hf O Hf O Hf O O Hf O Hf O Hf O O O Hf O O O O Hf O O O O O Hf O Hf Hf O O O Hf O Hf O O O O Hf O Hf O O O O O O O Eu O O Eu O Nb Eu Nb Nb O Eu O O O O O O O O Nb O", "tags": "011101100111100111110100110110010101000001100110000011000111101100001101111222121222221211121211222122211122121111222122121211211211111122222121111111111111111111111111", "positions_angstrom": [[8.967, 6.445, 8.491], [9.416, 0.539, 13.506], [2.842, 4.304, 12.172], [4.876, 6.912, 9.939], [9.405, 0.626, 8.377], [5.777, 7.248, 12.374], [9.356, 4.789, 10.614], [9.169, 3.607, 6.622], [5.308, 5.463, 5.664], [6.033, 3.225, 13.808], [8.332, 7.708, 13.037], [7.354, 6.94, 12.052], [0.836, 8.804, 11.863], [7.286, 8.563, 8.255], [1.901, 3.538, 7.904], [9.647, 1.617, 12.31], [7.245, 0.393, 9.968], [2.088, 4.387, 9.289], [8.851, 0.083, 9.769], [2.742, 9.529, 10.004], [4.008, 9.13, 7.744], [3.713, 4.618, 9.306], [6.119, 5.39, 8.096], [0.86, 5.498, 9.165], [5.349, 9.982, 11.549], [4.036, 0.28, 16.919], [3.455, 10.267, 8.74], [8.513, 2.799, 12.165], [2.343, 9.07, 11.502], [6.698, 5.622, 6.544], [3.082, 10.198, 5.582], [9.683, 0.83, 10.907], [2.336, 0.606, 7.916], [4.54, 10.076, 12.976], [7.866, 4.524, 6.197], [2.055, 5.261, 13.223], [9.377, 0.523, 6.75], [7.292, 7.122, 6.189], [1.704, 3.716, 6.302], [3.676, 7.601, 5.448], [1.979, 0.696, 6.321], [7.362, 5.295, 12.17], [3.238, 7.708, 11.917], [3.804, 6.419, 7.628], [4.608, 0.813, 9.262], [5.049, 2.379, 12.872], [4.915, 0.973, 13.683], [8.884, 2.026, 6.298], [8.414, 7.812, 9.166], [9.402, 3.874, 8.208], [4.685, 5.792, 8.819], [0.396, 0.261, 6.173], [1.969, 3.896, 10.846], [0.548, 2.266, 12.784], [2.661, 4.949, 5.739], [9.754, 5.168, 9.112], [0.123, 4.007, 5.94], [3.548, 2.986, 12.785], [5.932, 3.708, 15.366], [4.128, 5.283, 11.868], [7.645, 7.287, 10.498], [7.172, 8.71, 6.621], [8.678, 4.392, 12.018], [5.633, 2.062, 11.377], [8.358, 9.813, 6.252], [4.127, 9.036, 6.127], [3.829, 6.07, 6.046], [2.122, 2.226, 5.745], [4.52, 6.796, 11.495], [5.732, 0.688, 10.49], [5.762, 9.239, 5.955], [9.332, 9.016, 9.712], [7.425, 4.2, 15.769], [8.374, 5.1, 17.267], [0.742, 10.221, 15.355], [3.561, 9.527, 23.002], [0.06, 5.646, 24.482], [1.808, 1.69, 24.105], [0.574, 1.708, 14.73], [7.056, 4.283, 23.012], [5.488, 5.109, 20.213], [1.809, 6.942, 24.11], [8.799, 5.693, 22.53], [7.061, 8.091, 24.537], [8.797, 0.442, 22.519], [0.059, 8.088, 24.532], [3.37, 9.66, 20.881], [0.059, 4.28, 23.007], [6.974, 9.893, 20.945], [0.077, 9.666, 20.943], [4.876, 7.235, 16.171], [5.312, 8.412, 22.721], [5.284, 3.002, 19.656], [1.808, 5.692, 22.526], [1.101, 4.564, 18.686], [8.788, 6.773, 20.598], [7.056, 2.838, 24.534], [7.058, 9.529, 23.002], [8.805, 3.166, 22.718], [9.045, 3.309, 20.006], [8.808, 8.412, 22.718], [0.058, 9.528, 23.003], [7.053, 0.396, 24.476], [-0.194, 1.57, 20.026], [1.711, 0.302, 20.305], [0.087, 4.223, 20.994], [8.804, 1.692, 24.104], [5.307, 3.166, 22.72], [4.32, 1.994, 18.148], [5.31, 5.694, 22.528], [3.542, 4.71, 20.904], [0.269, 6.872, 20.504], [5.079, 9.241, 16.138], [1.865, 1.793, 16.566], [3.56, 0.393, 24.475], [1.81, 3.163, 22.715], [0.059, 2.836, 24.527], [8.931, 10.513, 20.196], [5.306, 0.443, 22.516], [3.559, 8.087, 24.532], [7.793, 1.743, 20.314], [1.809, 8.413, 22.718], [4.103, 6.522, 19.063], [5.31, 6.942, 24.115], [2.765, 1.62, 19.299], [1.743, 3.946, 16.988], [5.307, 1.688, 24.105], [5.366, 0.496, 19.165], [8.814, 5.398, 19.233], [0.051, 0.395, 24.475], [5.934, 1.438, 20.726], [5.984, 8.589, 17.983], [1.576, 5.421, 20.377], [6.616, 6.82, 20.469], [1.429, 9.823, 18.479], [7.194, 4.204, 20.948], [7.056, 5.646, 24.492], [8.808, 6.943, 24.114], [3.556, 2.835, 24.534], [3.559, 4.279, 23.009], [1.806, 0.44, 22.522], [8.4, 7.186, 16.859], [3.559, 5.645, 24.484], [6.145, 5.19, 18.076], [4.785, 8.971, 14.126], [9.545, 2.285, 15.588], [9.64, 4.923, 13.233], [7.859, 1.63, 16.649], [10.186, 5.066, 16.292], [8.561, 8.449, 19.442], [3.214, 6.999, 14.54], [8.596, 3.211, 18.078], [7.836, 8.788, 17.618], [10.061, 8.875, 13.595], [0.422, 5.293, 14.507], [2.049, 10.289, 16.797], [7.054, 9.864, 16.076], [5.229, 8.603, 20.081], [2.92, 8.764, 16.029], [2.956, 10.136, 12.591], [2.525, 5.744, 16.359], [0.846, 7.146, 14.519], [3.625, 3.866, 17.678], [8.654, 10.553, 18.109], [4.824, 4.855, 15.437], [1.365, 3.634, 14.976], [4.426, 5.737, 17.303], [5.674, 2.454, 16.429]]}, "run_times": ["melt and quench of 2 cells with the learned potential PET-MAD, 64 runs (168 atoms): 2,501 to 6,194 s each on 4 vCPUs (AMD EPYC, Intel Xeon).", "r²SCAN relaxation in VASP, 128 runs (168 atoms): 1,434 to 18,487 s each on 16 vCPUs (AMD EPYC, Intel Xeon).", "HSE06 single point in VASP, 4 runs (168 atoms): 1,682 to 2,807 s each on 16 vCPUs (AMD EPYC, Intel Xeon)."]}